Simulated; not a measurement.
{"conductor": "Ir (fcc)", "boundary": "Σ11 (995)/(-3 -3 13)[1-10] asymmetric tilt boundary", "disorientation_deg": 50.5, "series": ["The resistance of grain boundaries in Ir (fcc): the misorientation of the (113) twin, on other planes through [1-10]", "The resistance of the Σ11 (995)/(-3 -3 13)[1-10] asymmetric tilt boundary in cubic conductors"], "method": "Landauer transmission at zero bias between two semi-infinite perfect crystals, from plane-wave PAW DFT in our DFT code, in r²SCAN, PBEsol, LAK (the meta-GGA of Lebeda, Aschebrock and Kümmel) and PBEsol+SOC (with spin–orbit coupling), all on one structure. The junction's potential comes from a slab of 203 atoms, with about 15 Å or more of each crystal, k-points that span 38 Å or more, a Gaussian smearing of 0.1 eV and no search for lower electronic states. Each crystal's potential comes from a bulk run of its own. The plane waves fade out smoothly around 570 eV in r²SCAN, 330 eV in PBEsol, 570 eV in LAK and 330 eV in PBEsol+SOC. The conductance per area, G, is averaged over the electrons' energies at 300 K, with the atoms at rest, and is summed over 303 inequivalent k-points in r²SCAN, which the program refined. With G₁ and G₂ the perfect crystals' ballistic conductances, the specific resistance is 1/G − (1/G₁ + 1/G₂)/2, a formula that takes the arriving electrons' directions to be randomised. 1 fΩ m² is 10⁻¹⁵ Ω m². In r²SCAN, PBEsol, LAK and PBEsol+SOC we left out the program's second self-consistent run, at 300 K and on refined k-points.", "structure_found_by": "The clean boundary is flat, ordered and at 0 K. 2,281 trials on interatomic potentials, ranked by the learned potential PET-MAD, proposed its forms. r²SCAN relaxed the best in a periodic bicrystal, whose boundaries are about 15 Å apart, and this is the lowest that ended soundly, or the simplest that ties with it. It was then set between two perfect crystals at r²SCAN's lattice, which were held at the offset of that bicrystal's grains, and r²SCAN relaxed the 28 Å between them again, in a slab with about 7 Å or more of each.", "tests": "On 15 ordered grain boundaries in 11 conductors, 25 Å of each crystal in the slab changed the resistance by at most 0.5%. Relaxing a region about 10 Å thicker around each of those boundaries changed its resistance by at most 2%. As a second code, SIESTA with TBtrans repeated 200 of our smaller ordered boundaries in PBEsol, on the same structures and by the same formula. Of those, 95 had a guest, and 183 were drawn at random. It gave no result on 2 more. Our DFT code's whole resistance differed from SIESTA's by a median 1.3%, and by at most 20%.", "lab_check": "This method missed its lab check. As a share of what measured polycrystals show for each boundary crossed, which is itself uncertain by up to twofold, the median resistance of clean coincidence boundaries was about 90% in Al, 20% in Cu and 20% in Ni. Against less certain measurements it was about 50% in Au and 80% in Mo. Aluminium's coherent twin resisted 9 times as much as in its one measurement, in each of two programs. Earlier studies by this method missed too, as real boundaries in bulk metals resisted more than the calculated ones.", "results": {"r²SCAN": {"specific_resistance_fOhm_m2": 0.526, "conductance_per_fOhm_m2": 0.972, "perfect_crystal's_ballistic_conductance_per_fOhm_m2": {"lower grain": 1.94, "upper grain": 2.04}, "percent_of_channels_reflected": {"lower grain": 49.9, "upper grain": 52.3}, "percent_that_must_reflect_for_want_of_a_channel_at_the_same_wavevector_of_this_cell": {"lower grain": 4.0, "upper grain": 8.0}, "program's_estimate_of_the_k_sum's_error_in_the_conductance_percent": 0.9}, "PBEsol": {"specific_resistance_fOhm_m2": 0.519, "conductance_per_fOhm_m2": 0.9834, "perfect_crystal's_ballistic_conductance_per_fOhm_m2": {"lower grain": 1.96, "upper grain": 2.06}, "percent_of_channels_reflected": {"lower grain": 49.9, "upper grain": 52.2}, "percent_that_must_reflect_for_want_of_a_channel_at_the_same_wavevector_of_this_cell": {"lower grain": 4.0, "upper grain": 8.0}, "program's_estimate_of_the_k_sum's_error_in_the_conductance_percent": 0.9}, "LAK": {"specific_resistance_fOhm_m2": 0.549, "conductance_per_fOhm_m2": 0.9434, "perfect_crystal's_ballistic_conductance_per_fOhm_m2": {"lower grain": 1.91, "upper grain": 2.01}, "percent_of_channels_reflected": {"lower grain": 50.6, "upper grain": 53.0}, "percent_that_must_reflect_for_want_of_a_channel_at_the_same_wavevector_of_this_cell": {"lower grain": 4.0, "upper grain": 8.0}, "program's_estimate_of_the_k_sum's_error_in_the_conductance_percent": 0.8}, "PBEsol+SOC": {"specific_resistance_fOhm_m2": 0.568, "conductance_per_fOhm_m2": 0.9137, "perfect_crystal's_ballistic_conductance_per_fOhm_m2": {"lower grain": 1.86, "upper grain": 1.94}, "percent_of_channels_reflected": {"lower grain": 50.9, "upper grain": 53.0}, "percent_that_must_reflect_for_want_of_a_channel_at_the_same_wavevector_of_this_cell": {"lower grain": 5.0, "upper grain": 9.0}, "program's_estimate_of_the_k_sum's_error_in_the_conductance_percent": 0.9}}, "range_across_methods_as_percent_of_their_mean": 9.1, "resistivity_that_one_such_boundary_across_a_line_every_10_nm_would_add_uOhm_cm": {"r²SCAN": 5.26, "PBEsol": 5.19, "LAK": 5.49, "PBEsol+SOC": 5.68}, "copper_calculated_likewise": {"boundary": "Σ11 (995)/(-3 -3 13)[1-10] asymmetric tilt boundary", "specific_resistance_fOhm_m2": {"r²SCAN": 0.156, "PBEsol": 0.155, "LAK": 0.16}, "this_boundary's_over_that": {"r²SCAN": 3.4, "PBEsol": 3.3, "LAK": 3.4}}, "the_boundary": {"about": "In r²SCAN, for the clean boundary in the periodic bicrystal. A bond joins atoms within 3.28 Å. An atom is disturbed if its neighbours lie, as a root mean square, over a tenth of the shortest bond from their places in either grain.", "lattice_constants_A": [3.845, 3.845, 3.845], "energy_J_m2": 1.356, "excess_volume_A3_per_A2": 0.24, "repeat's_area_A2": 50.5, "the_boundary's_plane_is": "no mirror or glide plane", "disturbed_atoms_per_nm2": 33.6, "net_bonds_missing_per_nm2": 13.8, "shortest_distances_A": {"bicrystal": {"Ir–Ir": 2.41}, "bulk": {"Ir–Ir": 2.72}}}, "its_electrons": {"method": "r²SCAN", "percent_reflected_at_0.15_eV_below_the_Fermi_level_at_it_and_0.15_eV_above": [52, 51, 51], "least_and_most_Bader_charge_e": {"between_the_crystals": {"Ir": [-0.05, 0.03]}, "in_the_lower_crystal": {"Ir": 0.0}}}, "structure": {"repeat_in_the_plane_A": [[2.7188, 0.0, 0.0], [-1.3594, 18.5896, 0.0]], "lower_crystal": {"fills_the_heights_below_A": 1.66, "vectors_A": [[-2.7188, 0.0, 0.0], [1.3594, -18.5896, 0.0], [0.0, -8.1516, 0.2812]], "atoms_A": [["Ir", 1.359, 0.0, 7.705]]}, "atoms_between_A": [["Ir", 0.0, 3.868, 1.801], ["Ir", 1.359, 14.315, 2.079], ["Ir", 1.359, 6.152, 2.368], ["Ir", 0.0, 16.603, 2.646], ["Ir", 0.0, 8.44, 2.918], ["Ir", 0.0, 0.294, 3.21], ["Ir", 1.359, 10.73, 3.482], ["Ir", 1.359, 2.575, 3.779], ["Ir", 0.0, 13.021, 4.042], ["Ir", 0.0, 4.858, 4.337], ["Ir", 1.359, 15.312, 4.605], ["Ir", 1.359, 7.142, 4.888], ["Ir", 0.0, 17.596, 5.187], ["Ir", 0.0, 9.434, 5.444], ["Ir", 0.0, 1.289, 5.755], ["Ir", 1.359, 11.732, 6.001], ["Ir", 1.359, 3.572, 6.319], ["Ir", 0.0, 14.026, 6.572], ["Ir", 0.0, 5.853, 6.888], ["Ir", 1.359, 16.297, 7.157], ["Ir", 1.359, 8.13, 7.392], ["Ir", 1.359, -0.011, 7.725], ["Ir", 0.0, 10.429, 7.95], ["Ir", 0.0, 2.27, 8.287], ["Ir", 1.359, 12.729, 8.514], ["Ir", 1.359, 4.554, 8.861], ["Ir", 0.0, 15.006, 9.135], ["Ir", 0.0, 6.832, 9.407], ["Ir", 1.359, 17.3, 9.699], ["Ir", 1.359, 9.108, 9.891], ["Ir", 1.359, 0.988, 10.273], ["Ir", 0.0, 11.423, 10.441], ["Ir", 0.0, 3.263, 10.809], ["Ir", 1.359, 13.678, 11.077], ["Ir", 1.359, 5.549, 11.414], ["Ir", 0.0, 15.995, 11.652], ["Ir", 0.0, 7.842, 11.933], ["Ir", 1.359, 18.277, 12.251], ["Ir", 1.359, 10.108, 12.289], ["Ir", 1.359, 1.996, 12.81], ["Ir", 0.0, 12.352, 13.088], ["Ir", 0.0, 4.272, 13.371], ["Ir", 1.359, 14.719, 13.557], ["Ir", 1.359, 6.631, 13.957], ["Ir", 0.0, 16.943, 14.265], ["Ir", 0.0, 0.676, 14.713], ["Ir", 1.359, 10.303, 14.696], ["Ir", 1.359, 12.89, 15.389], ["Ir", 1.359, 2.872, 15.431], ["Ir", 0.0, 8.317, 15.688], ["Ir", 0.0, 5.133, 15.819], ["Ir", 1.359, 15.507, 16.1], ["Ir", 0.0, 11.085, 16.811], ["Ir", 1.359, 18.094, 16.95], ["Ir", 1.359, 6.685, 17.383], ["Ir", 0.0, 13.652, 17.561], ["Ir", 0.0, 2.174, 17.643], ["Ir", 1.359, 9.184, 18.108], ["Ir", 0.0, 16.232, 18.317], ["Ir", 0.0, 4.716, 18.578], ["Ir", 1.359, 11.789, 19.016], ["Ir", 1.359, 0.281, 19.092], ["Ir", 0.0, 7.334, 19.569], ["Ir", 1.359, 14.389, 19.797], ["Ir", 1.359, 2.843, 19.931], ["Ir", 0.0, 9.9, 20.36], ["Ir", 1.359, 16.976, 20.564], ["Ir", 1.359, 5.402, 20.867], ["Ir", 0.0, 12.497, 21.216], ["Ir", 0.0, 0.95, 21.385], ["Ir", 1.359, 8.012, 21.78], ["Ir", 0.0, 15.085, 22.019], ["Ir", 0.0, 3.512, 22.237], ["Ir", 1.359, 10.591, 22.596], ["Ir", 0.0, 17.663, 22.823], ["Ir", 0.0, 6.099, 23.114], ["Ir", 1.359, 13.192, 23.437], ["Ir", 1.359, 1.643, 23.661], ["Ir", 0.0, 8.702, 24.006], ["Ir", 1.359, 15.778, 24.257], ["Ir", 1.359, 4.215, 24.512], ["Ir", 0.0, 11.291, 24.833], ["Ir", 1.359, 18.349, 25.081], ["Ir", 1.359, 6.802, 25.375], ["Ir", 0.0, 13.881, 25.671], ["Ir", 0.0, 2.333, 25.923], ["Ir", 1.359, 9.395, 26.238], ["Ir", 0.0, 16.464, 26.503], ["Ir", 0.0, 4.915, 26.77], ["Ir", 1.359, 11.986, 27.074], ["Ir", 1.359, 0.451, 27.339], ["Ir", 0.0, 7.501, 27.632], ["Ir", 1.359, 14.572, 27.915], ["Ir", 1.359, 3.031, 28.178], ["Ir", 0.0, 10.092, 28.474], ["Ir", 1.359, 17.155, 28.751], ["Ir", 1.359, 5.612, 29.026]], "upper_crystal": {"fills_the_heights_above_A": 29.175, "vectors_A": [[2.7188, 0.0, 0.0], [-1.3594, 18.5896, 0.0], [-1.3594, 7.0581, 0.2812]], "atoms_A": [["Ir", 2.719, 6.115, 23.13]]}}, "run_times": ["r²SCAN relaxation between two leads, in our DFT code (147 atoms): 474 s on 32 vCPUs (AMD EPYC).", "r²SCAN transmission in our DFT code, in which at least one calculation stopped for want of memory (203 atoms): 1,761 s on 32 vCPUs (Intel Xeon).", "r²SCAN transmission in our DFT code (203 atoms): 265 s on one H100.", "PBEsol transmission in our DFT code (203 atoms): 6,214 s on 32 vCPUs (Intel Xeon).", "LAK transmission in our DFT code, in which at least one calculation stopped for want of memory (203 atoms): 2,103 s on 32 vCPUs (Intel Xeon).", "LAK transmission in our DFT code (203 atoms): 247 s on one H100.", "PBEsol+SOC transmission in our DFT code (203 atoms): 1,342 s on one H100."]}